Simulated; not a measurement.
{"title": "Selective deposition: binding and first reactions of AsH₃ [arsine] on dried amorphous SiO₂, with strained, exposed Si and 1.4 free OH per nm²", "notation": "A star marks what is bound to the surface.", "series": [{"series": "Selective deposition: AsH₃ [arsine] on each surface", "what_changes": "the surface"}, {"series": "Selective deposition: each precursor on dried amorphous SiO₂, with strained, exposed Si and 1.4 free OH per nm²", "what_changes": "the precursor"}], "method": {"slab": "The slab was cut from a glass that the learned potential PET-MAD-S 1.6 quenched from the melt, and that r²SCAN+rVV10 relaxed to zero stress. Its lower part is held, and the cut bonds there are capped with H or OH. That potential chose which silanols to condense, and annealed the top, and r²SCAN+rVV10 then chose among several forms. For this record DFT relaxed all but the 34 held atoms of the slab's 95 (Si₂₉H₈O₅₈), in a periodic cell of 12.05 by 12.04 Å at 91° (1.45 nm²) that is 27.5 Å high.", "dft": "Plane-wave PAW DFT, with a cutoff of 540 eV (around which the plane waves fade out), the Γ point alone, Gaussian smearing of 0.01 eV and a dipole correction. Each gas is one molecule in a box, at the same cutoff. Structures were converged on r²SCAN+rVV10's own forces, to 0.03 eV/Å unless a doubt says otherwise, by our optimiser, in which a learned potential only chooses the next point. Each energy is then a single point with a search for lower electronic states, magnetic ones included. The values in HSE06-D3(BJ), optB88-vdW, rev-vdW-DF2 and ωB97M-V are such single points on r²SCAN+rVV10's structures, and not those methods' own minima or saddles.", "search_for_poses": "Poses of the whole molecule were proposed by the learned potential PET-MAD-S 1.6.0 and another learned potential, from 208 starts and by brief heating. DFT relaxed 6 of the lowest. The bound state is the lowest that stayed whole, of those and of the reactions' own starts, and a lower one may exist.", "search_for_reactions": "The sorts of reaction were chosen by rule, from the molecule's groups and the face's sites. Each was searched with the potential PET-MAD (PET-MAD-S 1.6, learned from r²SCAN without spin), with D3(BJ) added, from many docked starts at a few sites of each kind and from the lowest poses, by climbing from half-made bonds and by driving them. A second search with a learned potential proposed further paths. DFT followed the likeliest paths of the likeliest sorts, going by their tops and by how firmly their products are held. A product is its own path's, and a lower one may lie at another site. A saddle has a negative curvature in DFT, and was followed down on both sides. No barrier was searched for between the gas, the bound state and a path's own start. A lower path, or another reaction altogether, may exist.", "warnings": "The optimiser's points go through the program's interface for dynamics, which can warn of a trajectory's energy whenever the search jumps to an unrelated structure. A real change of electronic state at a given structure shows against its single point, and is then listed as a doubt.", "states": "All of these are r²SCAN+rVV10's, unless a key names another method. An atom's number is its place in the cell, and a bonded neighbour is any atom within about 1.3 times the sum of the covalent radii, which at a saddle can be a mere contact. Energies count from the surface before the step, with any arriving gas far away. An imaginary wavenumber is from DFT's curvature along a direction that the optimiser's model gave, so its size is a lower limit. A slab's gap and edges are those of the whole thin slab at its k-points, surface states and underside included, so they aren't the material's own. Where a molecule has no bound empty level, its LUMO is a state of its box. The dipole is the whole cell's, and is positive where its positive end is on top. Lists of vibrations hold the other atoms still, and so can give a smaller imaginary one. Positions are those of the molecule and the atoms that hold it, with the vacuum along +z."}, "known_errors": ["This method's transition states missed our check against measurements: r²SCAN+rVV10 put 18 of 19, mostly of small molecules on silicon and metals, lower against the gas than experiments do, and was off by 0.38 eV on average (76% of their mean size, or 3.7 decades in a rate at 250 °C), and rev-vdW-DF2 by 0.30 eV (59%). A second check judged r²SCAN+rVV10's mean errors by pass marks that we fixed beforehand. Its measurements are mostly of small molecules, and its desorptions mostly of weakly bound ones, near 200 K. The 55 free-energy barriers to desorption from metals were 22% off, mostly too high, which passes, but is no better than guessing one value for all (rev-vdW-DF2 was 30% off, mostly too low, and misses). Without Au and Ag r²SCAN+rVV10's error is 32%, which would miss. The 31 on bare oxides and graphite were 18% off, which passes (rev-vdW-DF2 was 29% off, and misses). The 20 prefactors of desorption were 1.5 decades off, mostly too high, which only just passes, but is no better than guessing one value for all. The 16 free-energy barriers to a first reaction on metals were 26% off, mostly too low, which misses (rev-vdW-DF2 was 26% off, mostly too low, and misses). The 14 free-energy barriers to a layer's decomposition on metals were 51% off, mostly too high, which misses, and is no better than guessing one value for all (rev-vdW-DF2 was 50% off, and misses). The worst was four times too high, in a perfect layer that left its fragments no free site, and 3 more layers gave no value. The 10 chances that a precursor reacts at a collision were 4.2 decades off, too high in 8, which misses, and is no better than guessing one value for all (rev-vdW-DF2 was 4.0 decades off, too high in 8, and misses). About half of those references are our estimates from the dose that saturates a face, whereas the calculation is for its best site. The 12 chances that H₂ or CH₄ reacts at a collision with a metal were 1.6 decades off, too high in 12, which passes (rev-vdW-DF2 was 1.0 decades off, too high in 10, and passes). The 43 full layers' densities were 27% off, which misses. On metals the outcome was right for 42 of 43 molecules that react on heating, and 18 of 27 that leave whole, which misses. Another 5 of its slowest cases hadn't ended. No rate was checked for a precursor of Mo, Ru or Hf, on a native oxide, or for any precursor on a layer.", "In r²SCAN+rVV10, 39 bound states moved by 0.02 eV on average (1% of the binding), and by 0.2 eV at most. The tops of 34 fastest reactions moved by 0.11 eV (11% of the barrier): four were lower by 0.1 to 0.5 eV, and three were higher, the worst by 0.8 and 1.2 eV. Once a slower reaction's top fell by 0.5 eV, which made it the fastest. Both searches share their potentials and their rules for sites, so they can miss the same path.", "Outside the rates, energies are electronic ones, extrapolated to no smearing, with no zero-point, thermal or entropy terms and no spin–orbit coupling. They hold for this slab and coverage, and the slab's size wasn't varied for this case.", "The face is one ideal slab, without steps, defects or impurities other than any that its description names, and it carries one such molecule in each cell.", "These are calculated steps on ideal slabs, and no forecast of whether or where a film grows, even where the methods agree. A rule that we built on such steps called 22 of 50 published cases of selective deposition rightly (44%), where always saying “no selectivity” gets 25.", "The dried SiO₂ slab isn't in its lowest form. The values here count from the slab as it was prepared, unless they say otherwise."], "doubts": ["This is one patch of 1.5 nm² of one glass, whose sites differ from each other and from other patches'. It has strained small rings, and hollows about 5 Å deep. Its two silanols are a vicinal pair, with no hydrogen bond. One top Si is strongly flattened, and may be unusually reactive."], "binding": {"value": {"quantity": "adsorption energy, which is negative where it binds. With its sign turned it's the barrier to desorption, if none lies in the way of adsorption", "eV": {"r²SCAN+rVV10": -0.4, "HSE06-D3(BJ)": -0.51, "optB88-vdW": -0.42, "rev-vdW-DF2": -0.36, "ωB97M-V": -0.36}, "agreement": "The slab's 5 methods with dispersion agree on the sign, and span 0.15 eV, or 38% of r²SCAN+rVV10's value."}, "relaxed_poses_above_the_lowest_in_r²SCAN+rVV10_eV": "0.00, 0.00, 0.01, 0.09, 0.13, 0.15. These are the relaxations' own energies, before any search for a lower magnetic state.", "held_by": "1 bond between its As and the face's Si", "shortest_distances_Å": {"its As to the face's Si": 2.5}, "states": {"the surface alone": {"bonded_neighbours_Å": {"Si71": "O65 1.65, O66 1.66, O78 1.67, O90 1.69", "O78": "Si74 1.64, Si71 1.67"}, "bader_charges_e": {"Si71": 3.31, "O78": -1.66}, "gap_eV": {"r²SCAN+rVV10": 5.8, "HSE06-D3(BJ)": 6.91}, "band_edges_from_the_vacuum_eV": {"r²SCAN+rVV10": {"highest_filled": -8.0, "lowest_empty": -2.2}, "HSE06-D3(BJ)": {"highest_filled": -8.93, "lowest_empty": -2.02}}, "dipole_e_Å": -0.41}, "the free molecule": {"bonded_neighbours_Å": {"As96": "H98 1.52, H99 1.52, H97 1.52"}, "bader_charges_e": {"As96": 0.75}, "homo_lumo_gap_eV": {"r²SCAN+rVV10": 6.8, "HSE06-D3(BJ)": 6.86}}, "the bound molecule": {"bonded_neighbours_Å": {"Si71": "O65 1.68, O90 1.72, O78 1.72, O66 1.73, As96 2.50", "O78": "Si74 1.61, Si71 1.72", "As96": "H98 1.50, H99 1.50, H97 1.50, Si71 2.50"}, "bader_charges_e": {"Si71": 3.25, "O78": -1.67, "As96": 0.71, "sum over the atoms from the gas": 0.13}, "gap_eV": {"r²SCAN+rVV10": 5.4, "HSE06-D3(BJ)": 6.36}, "dipole_e_Å": 0.28}}, "vibrations": {"method": "r²SCAN+rVV10, harmonic, with imaginary wavenumbers written as negative", "moving_atoms": "H3AsSi", "zero_point_energy_less_the_reactants_eV": 0.06, "wavenumbers_per_cm": [2303, 2295, 2265, 1004, 1003, 891, 609, 575, 412, 387, 325, 128, 80, 40, 29]}, "positions_Å": "O65 10.20 13.50 13.41; O66 10.19 11.15 13.97; Si71 9.21 12.52 14.34; Si74 7.18 14.78 14.61; O78 8.51 13.97 14.97; O90 7.71 11.68 14.49; As96 10.28 12.54 16.60; H97 11.17 11.45 17.11; H98 11.18 13.72 16.77; H99 9.39 12.74 17.79"}, "reactions": [{"sort": "loss of a proton from its As–H to the face's O", "equation": "AsH₃ → AsH₂* + H*, with the H going to the face's O, opening one of the face's Si–O bonds", "reacting_bonds": {"where_the_path's_search_began": "with the molecule's H brought to an O atom bonded to two Si, and its As to a Si atom bonded to four O, across the bond between those", "bonds_to_form": ["H97–O66", "As96–Si71"], "bonds_to_break": ["As96–H97", "O66–Si71"]}, "outcome": "One saddle was found on the path.", "values": [{"quantity": "barrier, from the bound molecule to the highest saddle", "eV": {"r²SCAN+rVV10": 1.07, "HSE06-D3(BJ)": 1.1, "optB88-vdW": 1.02, "rev-vdW-DF2": 0.99, "ωB97M-V": 1.23}, "agreement": "The slab's 5 methods with dispersion span 0.24 eV, or 22% of r²SCAN+rVV10's value."}, {"quantity": "energy of the highest saddle, from the reactants apart", "eV": {"r²SCAN+rVV10": 0.66, "HSE06-D3(BJ)": 0.59, "optB88-vdW": 0.61, "rev-vdW-DF2": 0.64, "ωB97M-V": 0.87}, "agreement": "The slab's 5 methods with dispersion agree on the sign, and span 0.28 eV, or 42% of r²SCAN+rVV10's value."}, {"quantity": "reaction energy with all the products on the surface, from the reactants apart", "eV": {"r²SCAN+rVV10": -1.25, "HSE06-D3(BJ)": -1.41, "optB88-vdW": -1.26, "rev-vdW-DF2": -1.17, "ωB97M-V": -1.23}, "agreement": "The slab's 5 methods with dispersion agree on the sign, and span 0.24 eV, or 19% of r²SCAN+rVV10's value."}], "states": [{"state": "the path's start", "is": "a minimum", "energy_eV": -0.4, "lengths_Å": {"H97–O66": 3.14, "As96–Si71": 2.49, "As96–H97": 1.5, "O66–Si71": 1.74}, "bonded_neighbours_Å": {"O66": "Si57 1.64, Si71 1.74", "Si71": "O65 1.68, O78 1.72, O90 1.72, O66 1.74, As96 2.49", "As96": "H97 1.50, H98 1.50, H99 1.50, Si71 2.49", "H97": "As96 1.50"}, "bader_charges_e": {"O66": -1.66, "Si71": 3.25, "As96": 0.71, "H97": -0.19, "sum over the atoms from the gas": 0.13}, "gap_eV": {"r²SCAN+rVV10": 5.38, "HSE06-D3(BJ)": 6.34}, "dipole_e_Å": 0.3}, {"state": "the saddle", "is": "a saddle", "energy_eV": 0.66, "lengths_Å": {"H97–O66": 1.51, "As96–Si71": 2.37, "As96–H97": 1.59, "O66–Si71": 2.14}, "angles_deg": {"As96–H97–O66": 116, "Si71–O66–H97": 90, "H97–As96–Si71": 80, "O66–Si71–As96": 71}, "imaginary_wavenumber_per_cm": 1056, "bonded_neighbours_Å": {"O66": "Si57 1.63, Si71 2.14", "Si71": "O65 1.65, O78 1.68, O90 1.69, O66 2.14, As96 2.37", "As96": "H98 1.49, H99 1.50, H97 1.59, Si71 2.37", "H97": "As96 1.59"}, "bader_charges_e": {"O66": -1.52, "Si71": 3.16, "As96": 0.25, "H97": 0.19, "sum over the atoms from the gas": 0.09}, "gap_eV": {"r²SCAN+rVV10": 5.3, "HSE06-D3(BJ)": 6.03}, "dipole_e_Å": 0.24}, {"state": "the path's end", "is": "a minimum", "energy_eV": -1.25, "lengths_Å": {"H97–O66": 0.96, "As96–Si71": 2.33, "As96–H97": 3.11, "O66–Si71": 3.1}, "bonded_neighbours_Å": {"O66": "H97 0.96, Si57 1.63", "Si71": "O78 1.63, O65 1.65, O90 1.68, As96 2.33", "As96": "H98 1.52, H99 1.52, Si71 2.33", "H97": "O66 0.96"}, "bader_charges_e": {"O66": -1.46, "Si71": 2.84, "As96": 0.18, "H97": 0.63, "sum over the atoms from the gas": 0.33}, "gap_eV": {"r²SCAN+rVV10": 4.98, "HSE06-D3(BJ)": 5.6}, "dipole_e_Å": -0.22}], "vibrations_at_its_top": {"method": "r²SCAN+rVV10, harmonic, with imaginary wavenumbers written as negative", "moving_atoms": "H3AsOSi", "zero_point_energy_less_the_reactants_eV": -0.0, "wavenumbers_per_cm": [2311, 2267, 1780, 1003, 922, 761, 660, 619, 513, 481, 454, 352, 330, 207, 149, 88, 41, -1043]}, "positions_Å": {"the saddle": "Si57 11.44 10.59 12.86; O65 10.14 13.39 13.42; O66 10.35 10.95 14.01; Si71 9.14 12.64 14.49; O78 8.48 14.10 15.00; O90 7.70 11.75 14.51; As96 10.29 11.95 16.45; H97 10.64 10.74 15.48; H98 11.46 12.82 16.75; H99 9.57 11.91 17.76", "the path's end": "Si57 11.70 10.36 12.70; O65 10.01 13.23 13.45; O66 10.77 10.46 14.03; Si71 9.00 12.90 14.72; O78 8.38 14.40 14.98; O90 7.64 11.94 14.59; As96 10.20 12.11 16.55; H97 10.81 9.72 14.65; H98 11.25 13.18 16.32; H99 9.41 13.04 17.46"}}, {"sort": "scission of its As–H bond", "equation": "AsH₃ → AsH₂* + H*, opening one of the face's Si–O bonds", "reacting_bonds": {"where_the_path's_search_began": "with the molecule's As brought to an O atom bonded to two Si, and its H to a Si atom bonded to four O, across the bond between those", "bonds_to_form": ["As96–O66", "H97–Si71"], "bonds_to_break": ["As96–H97", "O66–Si71"]}, "outcome": "One saddle was found on the path.", "values": [{"quantity": "barrier, from the bound molecule to the highest saddle", "eV": {"r²SCAN+rVV10": 1.31, "HSE06-D3(BJ)": 1.34, "optB88-vdW": 1.1, "rev-vdW-DF2": 1.15, "ωB97M-V": 1.33}, "agreement": "The slab's 5 methods with dispersion span 0.24 eV, or 18% of r²SCAN+rVV10's value."}, {"quantity": "energy of the highest saddle, from the reactants apart", "eV": {"r²SCAN+rVV10": 0.9, "HSE06-D3(BJ)": 0.83, "optB88-vdW": 0.68, "rev-vdW-DF2": 0.79, "ωB97M-V": 0.97}, "agreement": "The slab's 5 methods with dispersion agree on the sign, and span 0.29 eV, or 32% of r²SCAN+rVV10's value."}, {"quantity": "reaction energy with all the products on the surface, from the reactants apart", "eV": {"r²SCAN+rVV10": -0.61, "HSE06-D3(BJ)": -0.69, "optB88-vdW": -0.73, "rev-vdW-DF2": -0.55, "ωB97M-V": -0.69}, "agreement": "The slab's 5 methods with dispersion agree on the sign, and span 0.18 eV, or 30% of r²SCAN+rVV10's value."}], "states": [{"state": "the saddle", "is": "a saddle", "energy_eV": 0.9, "lengths_Å": {"As96–O66": 2.21, "H97–Si71": 1.57, "As96–H97": 1.88, "O66–Si71": 1.89}, "angles_deg": {"H97–As96–O66": 65, "Si71–O66–As96": 92, "As96–H97–Si71": 117, "O66–Si71–H97": 79}, "imaginary_wavenumber_per_cm": 370, "bonded_neighbours_Å": {"O66": "Si57 1.66, Si71 1.89, As96 2.21", "Si71": "H97 1.57, O65 1.67, O78 1.70, O90 1.70, O66 1.89, As96 2.95", "As96": "H98 1.52, H99 1.54, H97 1.88, O66 2.21, Si71 2.95", "H97": "Si71 1.57, As96 1.88"}, "bader_charges_e": {"O66": -1.55, "Si71": 3.26, "As96": 1.05, "H97": -0.59, "sum over the atoms from the gas": -0.01}, "gap_eV": {"r²SCAN+rVV10": 3.85, "HSE06-D3(BJ)": 4.97}, "dipole_e_Å": -0.05}, {"state": "the path's end", "is": "a minimum", "energy_eV": -0.61, "lengths_Å": {"As96–O66": 1.85, "H97–Si71": 1.46, "As96–H97": 3.13, "O66–Si71": 2.94}, "bonded_neighbours_Å": {"O66": "Si57 1.62, As96 1.85", "Si71": "H97 1.46, O78 1.63, O65 1.64, O90 1.67", "As96": "H99 1.52, H98 1.52, O66 1.85", "H97": "Si71 1.46"}, "bader_charges_e": {"O66": -1.48, "Si71": 3.22, "As96": 1.18, "H97": -0.69, "sum over the atoms from the gas": -0.03}, "gap_eV": {"r²SCAN+rVV10": 4.96, "HSE06-D3(BJ)": 5.67}, "dipole_e_Å": -0.25}]}, {"sort": "exchange of its H with the face's O–H", "equation": "O–H* + AsH₃ → O–AsH₂* + H₂", "reacting_bonds": {"where_the_path's_search_began": "at an OH bonded to one Si, with that group's own hydrogen", "bonds_to_form": ["H92–H97", "As96–O91"], "bonds_to_break": ["O91–H92", "As96–H97"]}, "outcome": "One saddle was found on the path.", "values": [{"quantity": "barrier, from the bound molecule to the highest saddle", "eV": {"r²SCAN+rVV10": 2.56, "HSE06-D3(BJ)": 2.66, "optB88-vdW": 2.27, "rev-vdW-DF2": 2.31, "ωB97M-V": 2.61}, "agreement": "The slab's 5 methods with dispersion span 0.39 eV, or 15% of r²SCAN+rVV10's value."}, {"quantity": "energy of the highest saddle, from the reactants apart", "eV": {"r²SCAN+rVV10": 2.15, "HSE06-D3(BJ)": 2.16, "optB88-vdW": 1.85, "rev-vdW-DF2": 1.95, "ωB97M-V": 2.25}, "agreement": "The slab's 5 methods with dispersion agree on the sign, and span 0.40 eV, or 19% of r²SCAN+rVV10's value."}, {"quantity": "reaction energy with all the products on the surface, from the reactants apart", "eV": {"r²SCAN+rVV10": 0.2, "HSE06-D3(BJ)": 0.18, "optB88-vdW": 0.01, "rev-vdW-DF2": 0.14, "ωB97M-V": 0.15}, "agreement": "The slab's 5 methods with dispersion agree on the sign, and span 0.19 eV, or 95% of r²SCAN+rVV10's value."}, {"quantity": "reaction energy with the by-product in the gas, from the reactants apart", "eV": {"r²SCAN+rVV10": 0.23, "HSE06-D3(BJ)": 0.23, "optB88-vdW": 0.05, "rev-vdW-DF2": 0.18, "ωB97M-V": 0.19}, "agreement": "The slab's 5 methods with dispersion agree on the sign, and span 0.18 eV, or 78% of r²SCAN+rVV10's value."}, {"quantity": "desorption energy of the by-product, which includes the surface's relaxation afterwards, with no barrier searched for", "eV": {"r²SCAN+rVV10": 0.03, "HSE06-D3(BJ)": 0.05, "optB88-vdW": 0.04, "rev-vdW-DF2": 0.03, "ωB97M-V": 0.04}, "agreement": "The slab's 5 methods with dispersion agree on the sign, and span 0.02 eV."}], "states": [{"state": "the saddle", "is": "a saddle", "energy_eV": 2.15, "lengths_Å": {"H92–H97": 0.86, "As96–O91": 2.34, "O91–H92": 1.45, "As96–H97": 1.99}, "angles_deg": {"O91–H92–H97": 156, "As96–H97–H92": 82, "H92–O91–As96": 60, "H97–As96–O91": 62}, "imaginary_wavenumber_per_cm": 1046, "bonded_neighbours_Å": {"O91": "Si72 1.59, As96 2.34", "H92": "H97 0.86", "As96": "H98 1.52, H99 1.53, O91 2.34", "H97": "H92 0.86"}, "bader_charges_e": {"O91": -1.48, "H92": 0.31, "As96": 1.11, "H97": -0.24}, "gap_eV": {"r²SCAN+rVV10": 3.93, "HSE06-D3(BJ)": 4.99}, "dipole_e_Å": -0.5, "other_bonds_since_the_reactants": "O50–Si71 formed"}, {"state": "the path's end", "is": "a minimum", "energy_eV": 0.2, "lengths_Å": {"H92–H97": 0.74, "As96–O91": 1.82, "O91–H92": 2.83, "As96–H97": 3.55}, "bonded_neighbours_Å": {"O91": "Si72 1.61, As96 1.82", "H92": "H97 0.74", "As96": "H98 1.53, H99 1.53, O91 1.82", "H97": "H92 0.74"}, "bader_charges_e": {"O91": -1.46, "H92": 0.01, "As96": 1.19, "H97": -0.01}, "gap_eV": {"r²SCAN+rVV10": 4.95, "HSE06-D3(BJ)": 5.68}, "dipole_e_Å": -0.5, "other_bonds_since_the_reactants": "O50–Si71 formed"}, {"state": "the surface after the step", "is": "a minimum", "lengths_Å": {"As96–O91": 1.82}, "bonded_neighbours_Å": {"O91": "Si72 1.61, As96 1.82", "As96": "H98 1.53, H99 1.53, O91 1.82"}, "bader_charges_e": {"O91": -1.46, "As96": 1.19}, "gap_eV": {"r²SCAN+rVV10": 4.95, "HSE06-D3(BJ)": 5.68}, "band_edges_from_the_vacuum_eV": {"r²SCAN+rVV10": {"highest_filled": -7.07, "lowest_empty": -2.12}, "HSE06-D3(BJ)": {"highest_filled": -7.58, "lowest_empty": -1.91}}, "dipole_e_Å": -0.51, "other_bonds_since_the_reactants": "O50–Si71 formed"}]}], "rates": {"about": "Rates are by transition-state theory, from each named method's energies on r²SCAN+rVV10's structures, with a value for each temperature. The spread is the range of the methods' logarithms. rev-vdW-DF2 and optB88-vdW are close kin, so their agreement shows little. Gases are ideal, with their translation, rigid rotation, symmetry number and spin. Calculated vibrations are r²SCAN+rVV10's harmonic ones, of the whole molecule and of the surface's light atoms that it engages. A small imaginary one counts as real, and any under 50 cm⁻¹ is raised to that. Estimated vibrations come from a rule of ours, which turns a gas's rigid motions into soft vibrations and is fitted to calculated ones, so their prefactors are only typical ones. On 919 calculated states, most of them outside that fit, it misses the free energy's thermal part by 12% on average (about 13-fold in a rate at 280 °C), and by far more with bulky ligands, so it's shifted to match a like calculated state where there is one. Every site is taken to cover 0.2 nm², to match the calculated one, to ignore its neighbours and to trap each molecule that strikes it while it's empty. Desorption follows from that by detailed balance. “At once” marks a constant over kT/h, about 10¹³ s⁻¹, where this theory fails and no spread is given. A reaction's rate is how fast an unreacted site is converted for good, if that were its only reaction. A product can fall back until its by-product leaves, or until a further step uses it up, which is assumed to take a second. Only the time that a site spends unreacted is counted, so a rate can exceed that step's. The rate includes the wait for a molecule, so it can't exceed the collisions, and methods that all reach that limit may still differ on the barrier. Tunnelling, other conformers and a weakly bound molecule's free gliding are left out, so the spread isn't the whole error. These are single steps on an ideal face, and not rates of growth.", "celsius": [150, 250, 350, 450], "gas_pressure_Pa": 10, "log10_collisions_with_a_site_per_second": [4.5, 4.4, 4.4, 4.3], "the_whole_molecule": {"vibrations": "calculated", "entropy_of_adsorption_J_per_mol_K_at_250_C_and_1_bar": -133, "desorption": {"log10_prefactor_per_second_at_250_C": 15.1, "arrhenius_activation_energy_eV_at_250_C": {"r²SCAN+rVV10": 0.28, "rev-vdW-DF2": 0.23, "optB88-vdW": 0.29, "HSE06-D3(BJ)": 0.38, "ωB97M-V": 0.23}, "log10_rate_constant_per_second": {"r²SCAN+rVV10": [11.8, 12.5, 12.9, 13.1], "rev-vdW-DF2": [12.4, 12.9, "at once", "at once"], "optB88-vdW": [11.7, 12.3, 12.8, 13.1], "HSE06-D3(BJ)": [10.6, 11.4, 12.0, 12.4], "ωB97M-V": [12.3, 12.9, "at once", "at once"], "spread": [1.8, 1.5, null, null]}}, "log10_share_of_sites_taken_if_it_did_not_react": {"r²SCAN+rVV10": [-7.3, -8.0, -8.5, -8.8], "rev-vdW-DF2": [-7.9, -8.5, -8.9, -9.1], "optB88-vdW": [-7.2, -7.9, -8.4, -8.7], "HSE06-D3(BJ)": [-6.1, -7.0, -7.6, -8.1], "ωB97M-V": [-7.9, -8.5, -8.9, -9.1], "spread": [1.8, 1.5, 1.3, 1.0]}}, "reactions": [{"equation": "AsH₃ → AsH₂* + H*, with the H going to the face's O, opening one of the face's Si–O bonds", "vibrations": "calculated", "over_its_transition_state_from_the_bound_molecule": {"log10_prefactor_per_second_at_250_C": 12.4, "arrhenius_activation_energy_eV_at_250_C": {"r²SCAN+rVV10": 1.02, "rev-vdW-DF2": 0.95, "optB88-vdW": 0.97, "HSE06-D3(BJ)": 1.05, "ωB97M-V": 1.18}, "log10_rate_constant_per_second": {"r²SCAN+rVV10": [0.2, 2.5, 4.1, 5.3], "rev-vdW-DF2": [1.1, 3.3, 4.7, 5.8], "optB88-vdW": [0.8, 3.0, 4.5, 5.6], "HSE06-D3(BJ)": [-0.1, 2.3, 3.9, 5.1], "ωB97M-V": [-1.7, 1.0, 2.8, 4.2], "spread": [2.8, 2.3, 1.9, 1.6]}}, "log10_reverse_rate_constant_per_second": {"r²SCAN+rVV10": [-9.1, -5.0, -2.2, -0.2], "rev-vdW-DF2": [-7.9, -4.0, -1.4, 0.5], "optB88-vdW": [-8.5, -4.5, -1.8, 0.2], "HSE06-D3(BJ)": [-10.1, -5.8, -2.9, -0.8], "ωB97M-V": [-11.3, -6.8, -3.7, -1.5], "spread": [3.4, 2.8, 2.3, 2.0]}, "log10_chance_that_a_colliding_molecule_reacts_before_it_leaves": {"r²SCAN+rVV10": [-11.6, -9.9, -8.8, -8.1], "rev-vdW-DF2": [-11.3, -9.7, -8.6, -8.4], "optB88-vdW": [-10.9, -9.4, -8.3, -7.9], "HSE06-D3(BJ)": [-10.7, -9.2, -8.1, -7.4], "ωB97M-V": [-14.0, -11.9, -10.4, -9.3], "spread": [3.3, 2.7, 2.3, 1.9]}, "log10_rate_per_site_per_second_if_it_were_the_only_reaction": {"r²SCAN+rVV10": [-7.1, -5.5, -4.4, -3.8], "rev-vdW-DF2": [-6.8, -5.3, -4.2, -4.0], "optB88-vdW": [-6.4, -5.0, -3.9, -3.5], "HSE06-D3(BJ)": [-6.2, -4.8, -3.7, -3.1], "ωB97M-V": [-9.6, -7.5, -6.0, -5.0], "spread": [3.4, 2.7, 2.3, 1.9]}}, {"equation": "AsH₃ → AsH₂* + H*, opening one of the face's Si–O bonds", "note": "By r²SCAN+rVV10 at 450 °C its product mostly falls back, so its rate rests on the assumed further step, and would be higher if that is quicker.", "vibrations": "calculated and estimated", "over_its_transition_state_from_the_bound_molecule": {"log10_prefactor_per_second_at_250_C": 11.7, "log10_rate_constant_per_second": {"r²SCAN+rVV10": [-3.6, -0.6, 1.3, 2.8], "rev-vdW-DF2": [-1.7, 0.9, 2.6, 3.9], "optB88-vdW": [-1.1, 1.4, 3.0, 4.2], "HSE06-D3(BJ)": [-3.9, -0.9, 1.1, 2.5], "ωB97M-V": [-3.9, -0.9, 1.1, 2.6], "spread": [2.8, 2.3, 1.9, 1.7]}}, "log10_rate_per_site_per_second_if_it_were_the_only_reaction": {"r²SCAN+rVV10": [-10.9, -8.7, -7.6, -7.8], "rev-vdW-DF2": [-9.6, -7.8, -7.8, -8.2], "optB88-vdW": [-8.3, -6.6, -6.4, -6.9], "HSE06-D3(BJ)": [-10.0, -8.0, -6.9, -7.2], "ωB97M-V": [-11.8, -9.4, -7.8, -7.3], "spread": [3.5, 2.8, 1.4, 1.3]}}, {"equation": "O–H* + AsH₃ → O–AsH₂* + H₂", "vibrations": "calculated and estimated", "over_its_transition_state_from_the_bound_molecule": {"log10_prefactor_per_second_at_250_C": 12.4, "log10_rate_constant_per_second": {"r²SCAN+rVV10": [-17.5, -11.8, -7.9, -5.1], "rev-vdW-DF2": [-14.5, -9.4, -5.9, -3.4], "optB88-vdW": [-14.0, -9.0, -5.6, -3.1], "HSE06-D3(BJ)": [-18.8, -12.8, -8.8, -5.9], "ωB97M-V": [-18.1, -12.3, -8.3, -5.5], "spread": [4.8, 3.8, 3.2, 2.8]}}, "log10_rate_per_site_per_second_if_it_were_the_only_reaction": {"r²SCAN+rVV10": [-24.9, -19.8, -16.4, -13.9], "rev-vdW-DF2": [-22.5, -17.9, -14.8, -12.5], "optB88-vdW": [-21.2, -16.9, -14.0, -11.8], "HSE06-D3(BJ)": [-24.9, -19.9, -16.4, -13.9], "ωB97M-V": [-26.0, -20.8, -17.2, -14.6], "spread": [4.8, 3.9, 3.2, 2.8]}}]}, "run_times": ["placing of the adsorbate's starts, by geometry alone: 3 s on 4 vCPUs (AMD EPYC).", "relaxations with a learned potential, and not DFT, 2 runs (99 atoms): 2 to 30 s each on one shared H100.", "anneals by molecular dynamics, and relaxations with a learned potential, and not DFT, 4 runs (97 to 99 atoms): 24 to 70 s each on one shared H100.", "search for poses with the learned potential PET-MAD-S 1.6.0 and D3 (99 atoms): 1,872 s on 16 vCPUs (AMD EPYC).", "r²SCAN+rVV10 relaxation, with the learned potential PET-MAD choosing the steps, 13 runs (95 to 99 atoms): 44 to 197 s each on 16 vCPUs (AMD EPYC, Intel Xeon).", "r²SCAN+rVV10 single point, with a search for lower electronic states, 17 runs (95 to 99 atoms): 38 to 189 s each on 16 vCPUs (AMD EPYC, Intel Xeon).", "r²SCAN+rVV10 relaxation of a molecule in the DFT code, with the learned potential PET-MAD choosing the steps, 2 runs (2 to 4 atoms): 39 to 51 s each on 8 vCPUs (Intel Xeon).", "r²SCAN+rVV10 single point of a molecule in the DFT code, with a search for lower electronic states, 2 runs (2 to 4 atoms): 44 to 53 s each on 8 vCPUs (Intel Xeon).", "search for the step's paths with the learned potential PET-MAD and D3(BJ), 3 runs (99 atoms): 2,157 to 4,170 s each on 16 vCPUs (AMD EPYC, Intel Xeon).", "first guesses at the step's saddles with the learned potential PET-MAD and D3(BJ), 3 runs (99 atoms): 230 to 270 s each on 16 vCPUs (Intel Xeon).", "searches for saddles and their ends with a learned potential, and not DFT, 9 runs (99 atoms): 22 to 138 s each on one shared H100.", "turning groups about their bonds, with no energies, 3 runs: 2 to 3 s each on 4 vCPUs (AMD EPYC, Intel Xeon).", "checks of the proposed structures with the learned potential PET-MAD and D3(BJ), 3 runs (99 atoms): 203 to 609 s each on 8 vCPUs (AMD EPYC).", "r²SCAN+rVV10 search for saddles and their ends in the DFT code, with the learned potential PET-MAD choosing the steps, 3 runs (99 atoms): 515 to 1,709 s each on 32 vCPUs (AMD EPYC, Intel Xeon).", "rev-vdW-DF2 single point of a molecule in the DFT code, with a search for lower electronic states, 2 runs (2 to 4 atoms): 42 to 56 s each on 8 vCPUs (Intel Xeon).", "optB88-vdW single point of a molecule in the DFT code, with a search for lower electronic states, 2 runs (2 to 4 atoms): 29 to 31 s each on 8 vCPUs (Intel Xeon).", "HSE06-D3(BJ) single point of a molecule in the DFT code, with a search for lower electronic states, 2 runs (2 to 4 atoms): 27 to 61 s each on 8 vCPUs (Intel Xeon).", "ωB97M-V single point of a molecule in the DFT code, with a search for lower electronic states, 2 runs (2 to 4 atoms): 95 to 173 s each on 8 vCPUs (Intel Xeon).", "rev-vdW-DF2 single point, with a search for lower electronic states, 2 runs (95 to 99 atoms): 39 to 56 s each on 16 vCPUs (AMD EPYC).", "optB88-vdW single point, with a search for lower electronic states, 2 runs (95 to 99 atoms): 43 to 57 s each on 16 vCPUs (Intel Xeon).", "HSE06-D3(BJ) single point, with a search for lower electronic states, 2 runs (95 to 99 atoms): 172 to 733 s each on 16 vCPUs (AMD EPYC, Intel Xeon).", "ωB97M-V single point, with a search for lower electronic states, 2 runs (95 to 99 atoms): 1,075 to 1,297 s each on 16 vCPUs (Intel Xeon).", "rev-vdW-DF2 single points on 3 structures in the DFT code, with a search for lower electronic states, 2 runs (99 atoms): 193 to 315 s each on 16 vCPUs (Intel Xeon).", "optB88-vdW single points on 3 structures in the DFT code, with a search for lower electronic states, 2 runs (99 atoms): 122 to 130 s each on 16 vCPUs (AMD EPYC, Intel Xeon).", "HSE06-D3(BJ) single points on 3 structures in the DFT code, with a search for lower electronic states, 2 runs (99 atoms): 728 to 983 s each on 16 vCPUs (Intel Xeon).", "ωB97M-V single points on 3 structures in the DFT code, with a search for lower electronic states, 2 runs (99 atoms): 1,133 to 1,284 s each on 16 vCPUs (AMD EPYC).", "rev-vdW-DF2 single points on 4 structures in the DFT code, with a search for lower electronic states (99 atoms): 183 s on 16 vCPUs (Intel Xeon).", "optB88-vdW single points on 4 structures in the DFT code, with a search for lower electronic states (99 atoms): 533 s on 16 vCPUs (Intel Xeon).", "HSE06-D3(BJ) single points on 4 structures in the DFT code, with a search for lower electronic states (99 atoms): 2,788 s on 16 vCPUs (AMD EPYC).", "ωB97M-V single points on 4 structures in the DFT code, with a search for lower electronic states (99 atoms): 2,789 s on 16 vCPUs (Intel Xeon).", "r²SCAN+rVV10 force constants by finite differences in the DFT code, 7 runs (95 to 99 atoms): 117 to 839 s each on 16 vCPUs (AMD EPYC, Intel Xeon).", "r²SCAN+rVV10 force constants by finite differences in the DFT code (4 atoms): 274 s on 8 vCPUs (Intel Xeon)."]}